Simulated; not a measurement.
{"formula": "AgAlO2", "space_group": "I-42d", "property": "effective masses", "method": {"name": "r²SCAN without spin–orbit coupling or phonons, as the bare bands' conductivity masses, averaged over each edge's carriers at 300 K", "program": "The DFT code and BoltzTraP2 26.3.1"}, "notes": ["A carrier's mass is the harmonic mean over directions.", "The distance to the next band is the least at one k-point, among the states within 0.1 eV of the edge.", "Values are capped at 50 mₑ. A heavier mass is only rough, and the interpolation's noise can make it far too light.", "Coordinates of k are in the reciprocal axes of the conventional cell.", "The remaining notes are on the crystal's structure and ground state.", "r²SCAN puts Cu's and Ag's filled d levels too high, so such a compound's gap is typically 0.8 to 1.5 eV too narrow, and can close."], "caution": "Some of these results are doubtful; see the notes after them.", "values": {"electron_mass_mₑ": 0.38, "electron_masses_by_direction_mₑ": {"in the ab plane": 0.37, "along c": 0.4}, "electron_density_of_states_mass_mₑ": 0.37, "effective_density_of_conduction_states_at_300_K_per_cm3": 5.7e+18, "conduction_bottom_at": "Γ", "distance_to_the_next_conduction_band_eV": 4.67, "hole_mass_mₑ": 3.2, "hole_masses_by_direction_mₑ": {"in the ab plane": 2.1, "along c": "over 50"}, "hole_density_of_states_mass_mₑ": 12, "effective_density_of_valence_states_at_300_K_per_cm3": 1.1e+21, "valence_top_at": "zone-boundary point k = (0.5, 0, 0.5)", "distance_to_the_next_valence_band_eV": 0.08}, "structure": {"cell": {"a": 4.981, "c": 8.158}, "sites": [["Ag", "4a", 0, 0, 0], ["Al", "4b", 0, 0, 0.5], ["O", "8d", 0.3572, 0.25, 0.125]], "relaxed_in": "r²SCAN", "starting_structure": "a guess, made by putting other elements into a known structure and scaling its cell"}, "ground_state": {"method": "r²SCAN", "program": "dft", "energy_above_hull_meV_per_atom": 84, "magnetic_order": "none"}, "notes_on_the_results": {"notes": ["Holes, whose edge lies at the zone-boundary point k = (0.5, 0, 0.5): 2.13 mₑ in the ab plane and 130 along c, with a harmonic mean of 3.16. Their density-of-states mass, with all bands and valleys, is 12.3 mₑ. At the edge's own wavevector, the next band lies 0.21 eV lower. Among the states within 0.1 eV of the edge, that vertical distance falls to about 0.08 eV.", "The gap of these bands, 1.17 eV, is well under HSE06's with spin–orbit coupling, 2.28, so their edges may be other states than the real ones, or have other shapes.", "The remaining notes are on the crystal's structure and ground state.", "The crystal lies 84 meV per atom above another structure of this formula, a measured one (COD 1509232) in space group P6_3/mmc."], "on_the_method": {"known_error": "We have no test on bands as narrow as its holes', whose masses depend strongly on the functional, and whose real carriers often hop as small polarons."}}, "run_times": {"this_property": ["r²SCAN single point with band energies, 5 runs (8 atoms, 5×5×5 k-mesh): from 6 s (bands at 24 k-points) to 14 s (bands at 286 k-points) on 4 vCPUs (AMD EPYC), summing to 49 s.", "r²SCAN single point with band energies, 2 runs (8 atoms, 5×5×5 k-mesh, bands at 320 k-points): 8 to 32 s each on 16 vCPUs.", "BoltzTraP2, band interpolation and Boltzmann transport (8 atoms, 3 bands, 588 irreducible k-points): 29 s on 4 vCPUs (AMD EPYC).", "Together these used 16 vCPU-minutes."]}}